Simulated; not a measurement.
{"formula": "Al2Sn2S5", "space_group": "Pna2_1", "property": "electronic permittivity and Born charges", "method": {"name": "HSE06 perturbation theory, with the ions held, on the structure from r²SCAN", "program": "dft", "known_error": "In our tests of HSE06 on 19 crystals without moments, the electronic permittivity was typically 2% from the measured one, and at worst 35% too low."}, "notes": ["The indices and the reflectance, at normal incidence, hold well below the gap and above the vibrations, and the polarisability is by Clausius and Mossotti's relation. A single permittivity is a mean over directions, and the single index and the reflectance follow from the mean electronic permittivity. The principal indices are listed lowest first, and the birefringence is their spread.", "Tensors have x along a and y in the plane of a and b, and a Born tensor is that of the atom at its site's listed position, with a row for each direction of the field. An element's sites are numbered in the structure's order.", "The structure's stability wasn't tested in HSE06.", "The values leave out spin–orbit coupling.", "The remaining notes are on the crystal's structure and ground state.", "The gap in r²SCAN is typically 20 to 30% too narrow, by our tests."], "caution": "Some of these results are doubtful; see the notes after them.", "structure": {"cell": {"a": 12.573, "b": 6.327, "c": 10.958}, "sites": [["Al", "4a", 0.1815, 0.1502, 0], ["Al", "4a", 0.2321, 0.6463, 0.1668], ["Sn", "4a", 0.0157, 0.4496, 0.5245], ["Sn", "4a", 0.039, 0.0475, 0.298], ["S", "4a", 0.0084, 0.1409, 0.0586], ["S", "4a", 0.0634, 0.6456, 0.2419], ["S", "4a", 0.172, 0.986, 0.8151], ["S", "4a", 0.2133, 0.4847, 0.6381], ["S", "4a", 0.2269, 0.4893, 0.9837]], "relaxed_in": "r²SCAN", "starting_structure": "a guess, made by putting other elements into another crystal's structure, and relaxing or resizing it with learned potentials"}, "values": {"electronic_permittivity": 6.57, "refractive_index": 2.56, "principal_refractive_indices": [2.508, 2.534, 2.646], "birefringence": 0.139, "reflectance_below_the_gap": 0.192, "electronic_polarisability_Å3_per_formula_unit": 33.8, "electronic_permittivity_tensor": [[6.29, 0, 0], [0, 6.42, 0], [0, 0, 7.0]], "born_charges_e": [{"site": "Al1", "mean": 2.43, "tensor": [[2.31, -0.32, 0.76], [-0.44, 2.56, -0.2], [0.05, 0.51, 2.43]]}, {"site": "Al2", "mean": 2.51, "tensor": [[2.74, 0.15, 0.88], [-0.14, 2.39, 0.37], [0.22, -0.44, 2.41]]}, {"site": "Sn1", "mean": 3.25, "tensor": [[3.85, -0.19, 0.09], [-0.01, 2.93, -0.63], [-0.2, -0.22, 2.96]]}, {"site": "Sn2", "mean": 3.45, "tensor": [[3.0, -0.14, -0.27], [0.14, 2.97, -0.65], [-0.17, -0.01, 4.38]]}, {"site": "S1", "mean": -2.81, "tensor": [[-1.63, 0.25, 0.05], [0.42, -3.1, 0.62], [-0.21, 0.49, -3.71]]}, {"site": "S2", "mean": -2.67, "tensor": [[-2.04, 0.14, -0.11], [-0.01, -2.81, -0.91], [-0.2, -1.03, -3.17]]}, {"site": "S3", "mean": -2.0, "tensor": [[-2.71, -0.65, 0.48], [-0.44, -1.05, -0.1], [0.28, -0.14, -2.23]]}, {"site": "S4", "mean": -2.13, "tensor": [[-3.12, -0.19, -0.3], [-0.3, -1.84, 0.48], [-0.46, 0.42, -1.44]]}, {"site": "S5", "mean": -2.03, "tensor": [[-2.41, 0, -0.05], [0.01, -2.05, -0.6], [0.3, -0.5, -1.62]]}]}, "ground_state": {"method": "r²SCAN", "program": "dft", "energy_above_hull_meV_per_atom": 0, "magnetic_order": "none"}, "notes_on_the_results": {"notes": ["Those differ slightly, which adds to the error of any difference between the runs, and can by itself fail a check.", "The field's k-mesh was a little too coarse. So HSE06's response is corrected by two thirds of the change that r²SCAN shows from that mesh to a converged one, since HSE06's electronic permittivity changed by about that share in our tests. Uncorrected, the mean electronic permittivity is 6.42."]}, "run_times": {"this_property": ["HSE06 single point (36 atoms, 8 k-points): 72 s on 16 vCPUs (Intel Xeon).", "HSE06 DFPT permittivity and Born charges with their ground state (36 atoms, 8 k-points): 38 min on 32 vCPUs (Intel Xeon).", "r²SCAN DFPT permittivity and Born charges with their ground state (36 atoms, 8 k-points): 6.0 min on 16 vCPUs (Intel Xeon).", "r²SCAN DFPT permittivity and Born charges with their ground state (36 atoms, 24 k-points, further k-points of its own for the field's response): 6.4 min on 16 vCPUs (Intel Xeon).", "Together these used 24 vCPU-hours."]}}